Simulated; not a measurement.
{"formula": "ZnGaAsS", "space_group": "R3m", "property": "point defect", "of": {"defect": "Mg on Ga's site"}, "method": {"name": "HSE06 supercell at one k-point, with the atoms held where r²SCAN left them after a search in PBEsol, and corrected for its size", "program": "VASP 6.6.1, with our DFT code for the band gap and the permittivities, and pydefect 0.10.1 for the correction"}, "notes": ["Charges from +1 to −1 were calculated, in a supercell of 48 atoms whose images lie 10.4 Å apart. There, at one mean-value k-point, away from Γ, VASP relaxed eight defect structures with PBEsol, and then, with r²SCAN, the best at each charge that the defect held. A relaxation stops, often at its first step in the second functional, once it is predicted to gain under 4 meV more in the first or 8 meV in the second, and that gain is counted. One that runs out of steps may have up to 50 meV left. The size correction (after Kumagai and Oba) uses a static permittivity of 10.7 to 11.1 by axis.", "Only the nearest neighbours are listed, so longer bonds may be left out.", "The remaining notes are on the crystal's structure and ground state.", "The gap in r²SCAN is typically 20 to 30% too narrow, by our tests."], "caution": "Some of these results are doubtful; see the notes after them.", "values": {"host_band_gap_eV": 1.92, "stable_charges": [0, -1], "transition_levels": [{"charges": "0/-1", "above_valence_band_eV": null, "below_conduction_band_eV": null}]}, "structure": {"cell": {"a": 3.922, "c": 19.163}, "sites": [["Zn", "3a", 0, 0, 0], ["Ga", "3a", 0, 0, 0.4974], ["As", "3a", 0, 0, 0.8732], ["S", "3a", 0, 0, 0.3748]], "relaxed_in": "r²SCAN", "starting_structure": "a calculated one, made by putting other elements into a structure from the Materials Project or the Crystallography Open Database and relaxing it with the learned potential PET-OMat"}, "ground_state": {"method": "r²SCAN", "program": "our DFT code", "energy_above_hull_meV_per_atom": 40, "magnetic_order": "none"}, "notes_on_the_results": {"notes": ["VASP then ran HSE06 on two of the defect's structures and on the perfect cell, with the atoms held. Those are the states that were stable in r²SCAN or might become so, and the hybrid hasn't tested any other charge. The valence-band top is the perfect cell's highest level, moved by r²SCAN's step from its k-point to the true top, and the gap of 1.9 eV is HSE06's by our DFT code.", "A carrier is widely spread in the hybrid. In so small a cell its exchange with itself and the size correction then make its level too deep, so that isn't settled. In our tests such acceptors came out 0.15 to 0.35 eV deeper than measured.", "As the Fermi level rises through the gap, the defect's charge goes from 0 to −1. (0/−1) isn't settled, and came out 0.18 eV above the valence-band top and 1.74 eV below the conduction-band bottom. No positive state was found to be stable in the gap.", "Counting from the valence-band top, the study from r²SCAN's energies, in the same gap, has (0/−1) shallow, about 0.045 eV from the valence-band top by a hydrogen-like model.", "At a charge of −1, it has 1 S at 2.38 Å and 3 As at 2.51 Å, where Ga had 1 S at 2.35 Å and 3 As at 2.41 Å. At a charge of 0, with one unpaired electron, it has 1 S at 2.35 Å and 3 As at 2.50 to 2.56 Å, where Ga had 1 S at 2.35 Å and 3 As at 2.41 Å, and lies 0.3 Å off the site.", "At a charge of 0 a carrier has a wide orbital, which in so small a cell gains up to 0.13 eV too much by exchange with itself, so it may be bound that much less."], "on_the_method": {"known_error": "Only two deep acceptors' levels were checked, which were 0.06 and 0.13 eV deeper than measured."}}, "run_times": {"this_property": ["Our DFT code, r²SCAN single point (4 atoms, 108 k-points): 7 s on 4 vCPUs (Intel Xeon).", "Our DFT code, HSE06 single point with band energies (4 atoms, 196 k-points, bands at 1 k-point): 32 s on 16 vCPUs (AMD EPYC).", "Our DFT code, r²SCAN single point with band energies (4 atoms, 256 k-points, bands at 4 k-points): 6 s on 4 vCPUs (AMD EPYC).", "Our DFT code, r²SCAN DFPT Γ-point phonons, permittivity and Born charges with their ground state (4 atoms, 256 k-points, 864-point k-mesh for the density and further k-points of its own for the field's response): 91 s on 4 vCPUs (AMD EPYC).", "pydefect, finite-size charge corrections, 8 runs: 2 to 3 s each on 4 vCPUs, summing to 18 s.", "Its runs, timed or not, include those on the perfect crystal, and the semilocal search for the defect's structures."]}}